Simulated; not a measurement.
{"formula": "AgZrTeO6", "space_group": "C2/c", "property": "magnetic ground state among collinear orders", "method": {"name": "r²SCAN", "program": "dft", "known_error": "On insulators without a U in our tests, it told rightly whether a magnet has a net moment or is an antiferromagnet in 124 of 135, missed measured ordered moments by 0.4 μB on average, and gave an order to 9 of 22 that really have none. Its competing phases and elements may have used any of our builds. Put on one zero, their energies agreed within 0.13 meV per atom in nine of ten, but about one magnetic run in fifty ended in another state."}, "notes": ["The moments are spins alone, and a site's is that within a sphere whose radius is about 0.4 of its atom's shortest bond.", "A label such as O3 counts that element's sites, in the structure's order.", "The values with spin–orbit coupling rest on a further run, with no atom moved and the spins started along c. All the others leave it out."], "caution": "Some of these results are doubtful; see the notes after them.", "values": {"magnetic_order": "antiferromagnetic", "kind_of_order_is_decided_in_this_method": true, "net_moment_μB_per_formula_unit": 0.0, "site_moments_μB": {"Ag": [0.47, -0.47], "O3": [0.1, -0.1], "O1": [0.08, -0.08]}, "with_spin_orbit": {"sizes_of_spin_moments_μB": {"Ag": 0.46}}, "without_it_on_the_same_k_points": {"sizes_of_spin_moments_μB": {"Ag": 0.47}}, "list_of_orders_from_another_structure_or_filling": [{"order": "parallel spins", "energy_meV_per_magnetic_atom": 0}, {"order": "spins opposed in half of the Ag–Ag pairs at 4.64 Å and 2/3 at 5.40 Å", "energy_meV_per_magnetic_atom": 5.2}, {"order": "the ground state's order (spins opposed in all of the Ag–Ag pairs at 4.64 Å and 2/3 at 5.40 Å)", "energy_meV_per_magnetic_atom": 8.6}, {"order": "spins opposed in none of the Ag–Ag pairs at 4.64 Å and 1/3 at 5.40 Å", "energy_meV_per_magnetic_atom": 13.5}]}, "structure": {"cell": {"a": 5.179, "b": 9.849, "c": 9.486, "beta": 91.47}, "sites": [["Ag", "4a", 0, 0, 0], ["Zr", "4e", 0, 0.2993, 0.25], ["Te", "4e", 0, 0.6226, 0.25], ["O", "8f", 0.1525, 0.4736, 0.3567], ["O", "8f", 0.1775, 0.2444, 0.86], ["O", "8f", 0.1983, 0.1405, 0.3674]], "relaxed_in": "r²SCAN", "starting_structure": "a calculated one from the Alexandria database"}, "ground_state": {"method": "r²SCAN", "program": "dft", "energy_above_hull_meV_per_atom": 87}, "notes_on_the_results": {"notes": ["By their coarse meshes of k-points, the list's energies can be several meV off.", "The runs in the list of orders had another structure, spin state or filling of the orbitals than the ground state, so their energies don't measure the coupling of its spins.", "The crystal's relaxation began in space group P-31c with 18 atoms in the primitive cell, and didn't keep that symmetry.", "Spins are opposed in all of the Ag–Ag pairs at 4.74 Å and in none at 5.18 Å. The spins form alternating (011) layers, 3.4 Å apart.", "This is the lowest state found from 16 collinear starts. The list's distances and energies, per Ag, are from rougher runs with fewer k-points, on the structure to which parallel spins first relaxed. With the two compared states relaxed and with the full k-points, this state lies 22 meV per Ag below parallel spins. The list leaves out further states, from +15.6 up.", "This order ends lower than in the list, after a relaxation that strains the crystal by up to 5.1% and shifts atoms by up to 0.53 Å.", "Parallel spins gain 246 meV per Ag on leaving the crystal's symmetry, under which the electrons share a degenerate level's orbitals equally. That comes from filling some of those orbitals rather than others, together with the distortion, and mostly from the filling if the atoms hardly move. The comparison of the orders allows for it.", "Without a U, the gap in r²SCAN of a compound with moments on an open d shell can be several times too narrow."]}}